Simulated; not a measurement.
{"formula": "NH4N2SO2F5", "space_group": "P2_1/m", "property": "refractive index and optical absorption", "method": {"name": "r²SCAN+rVV10 by independent particles, moved to HSE06's gap, without excitons, local fields, phonons or spin–orbit coupling", "program": "dft", "known_error": "In our tests on three crystals of molecules or rare-gas atoms the refractive index was 6 to 9% too high, partly because their relaxed cells are denser than the measured ones."}, "notes": ["The onsets rest on HSE06's gap, which is too narrow in such crystals, and leave out excitons, which lower a real edge and so take back much of that error, or reverse it. In our two tests, that gap lay 0.3 and 0.4 eV above the measured edge of absorption.", "Coordinates of k are in the reciprocal axes of the conventional cell.", "The remaining notes are on the crystal's structure and ground state.", "In a crystal of molecules, the gap in r²SCAN+rVV10 was typically 35 to 45% narrower than by G₀W₀ in our tests."], "structure": {"cell": {"a": 5.141, "b": 5.399, "c": 10.792, "beta": 100.79}, "sites": [["N", "2e", 0.0055, 0.25, 0.4075], ["N", "2e", 0.5316, 0.25, 0.6458], ["N", "2e", 0.7891, 0.25, 0.3208], ["H", "2e", 0.3368, 0.25, 0.5998], ["H", "2e", 0.6552, 0.25, 0.5806], ["H", "4f", 0.4333, 0.5942, 0.3003], ["S", "2e", 0.8184, 0.25, 0.1656], ["O", "2e", 0.2364, 0.25, 0.3885], ["O", "2e", 0.9659, 0.25, 0.5198], ["F", "2e", 0.8198, 0.25, 0.0186], ["F", "4f", 0.0391, 0.0366, 0.1791], ["F", "4f", 0.4078, 0.5417, 0.8608]], "relaxed_in": "r²SCAN+rVV10", "starting_structure": "a measured one from the Crystallography Open Database"}, "values": {"refractive_index_at_long_wavelengths": 1.56, "electronic_permittivity": 2.44, "refractive_index_at_589_nm": 1.58, "refractive_index_at_589_nm_by_polarisation": {"along b": 1.44, "at 23° from a": 1.62, "at 34° from c": 1.67}, "birefringence_at_long_wavelengths": 0.207, "birefringence_at_589_nm": 0.229, "abbe_number": 43, "onset_of_direct_absorption_at_1_per_μm_eV": 5.68, "onset_above_band_gap_eV": 0.08, "onset_of_direct_absorption_at_10_per_μm_eV": 5.95, "direct_absorption_at_589_nm_per_μm": 0, "efficiency_of_an_ideal_solar_cell_0.5_μm_thick_by_direct_absorption_percent": 0.0}, "ground_state": {"method": "r²SCAN+rVV10", "program": "dft", "energy_above_hull_meV_per_atom": 381, "magnetic_order": "none"}, "notes_on_the_results": {"notes": ["Every transition is moved up by 1.33 eV, which makes the least direct gap 5.68 eV, as in HSE06. The band gap in HSE06 is 5.59 eV, and without phonons nothing is absorbed between the two.", "The transition across r²SCAN+rVV10's least direct gap, at a point near k = (0, 0.39, 0), is weak: its Kane energy 2|p|²/m is 0.10 eV, as a mean over polarisations. That is summed over the 2 transitions within about 0.03 eV of the lowest. The first transition at that point whose mean Kane energy is 1 eV or more lies 0.29 eV higher.", "Some polarisation reaches 1 per μm at 5.68 eV, and at 6.70 eV all of them do, a spread of 1.03 eV. The first polarisation lies at 48° from a and the last along b, 90° apart.", "Up to 13 eV, the mean ε₂, smoothed by 0.1 eV, has peaks of 4.3 at 6.2 eV, 3.1 at 6.9 eV, 0.81 at 8.1 eV and 1.6 at 12.6 eV.", "The remaining notes are on the crystal's structure and ground state.", "Its volume ends 6% smaller than in the measured structure from which it began. The calculation leaves out thermal and zero-point expansion."]}, "run_times": {"this_property": ["HSE06 single point with band energies (30 atoms, 24 k-points, bands at 6 k-points): 19 s on 16 vCPUs (AMD EPYC).", "r²SCAN+rVV10 single point with independent-particle optics (30 atoms, 60 k-points, 30-point k-mesh for the optics, 145 bands, k·p interpolation between the k-points): 19 s on 16 vCPUs (AMD EPYC).", "r²SCAN+rVV10 single point with independent-particle optics (30 atoms, 60 k-points, 1 k-point for the optics, 46 empty bands): 17 s on 16 vCPUs (AMD EPYC).", "Together these used 15 vCPU-minutes."]}}